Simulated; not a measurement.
{"formula": "InAl7N8", "space_group": "Cm", "property": "Seebeck coefficient against doping and temperature", "of": {"carriers": "electrons"}, "method": {"name": "Boltzmann equation at a constant relaxation time, on HSE06's bands with spin–orbit coupling, as our own script fitted them to its levels and r²SCAN's", "program": "The DFT code and BoltzTraP2 26.3.1"}, "notes": ["BoltzTraP2 interpolated the bands from 205 k-points that symmetry leaves distinct, and misses further points near the edges by about 1 meV.", "Each mass is that of one parabolic band with as many electrons and the same conductivity or Seebeck coefficient.", "The values without an axis are for grains of all orientations side by side. In so low a symmetry the axes are the conductivity's principal ones, which are found anew at each doping and temperature.", "While one sign of carrier conducts, the coefficient depends on how the relaxation time changes with energy, and not on its length. The second set of values has scattering in proportion to the density of states, which in doped crystals missed measurements by more, nearly always falling short, and sometimes had the wrong sign.", "The highest power factor is sought among the dopings of 10¹⁷ to 10²¹ per cm³ that give the coefficient the carriers' own sign, and leave the Fermi level within 0.5 eV of the gap.", "Doping only moves the Fermi level in the static crystal's bands, which is crude at 10²¹ per cm³. Phonon drag and polarons are left out, and whether the crystal can be so doped or so heated isn't calculated.", "The remaining notes are on the crystal's structure and ground state.", "The gap in r²SCAN is typically 20 to 30% too narrow, by our tests."], "caution": "Some of these results are doubtful; see the notes after them.", "values": {"net_doping_per_cm3": [1e+18, 1e+19, 1e+20, 1e+21], "seebeck_coefficient_microvolt_per_K": {"300 K": [-336, -154, -42, null], "600 K": [-427, -235, -82, null], "900 K": [-481, -286, -116, null]}, "seebeck_coefficient_with_scattering_by_density_of_states_microvolt_per_K": {"300 K": [-287, -115, -24, null], "600 K": [-376, -188, -49, null], "900 K": [-428, -235, -74, null]}, "seebeck_coefficient_by_axis_microvolt_per_K": {"best conducting": {"300 K": [-336, -154, -43, null], "600 K": [-427, -234, -82, null], "900 K": [-481, -286, -117, null]}, "second": {"300 K": [-336, -154, -43, null], "600 K": [-427, -235, -82, null], "900 K": [-481, -286, -117, null]}, "third": {"300 K": [-336, -154, -42, null], "600 K": [-426, -234, -82, null], "900 K": [-480, -286, -116, null]}}, "conductivity_over_relaxation_time_1e18_per_ohm_m_s": {"300 K": [0.094, 0.92, 8.3, null], "600 K": [0.09, 0.89, 8.2, null], "900 K": [0.087, 0.86, 8.0, null]}, "conductivity_over_relaxation_time_by_axis_1e18_per_ohm_m_s": {"best conducting": {"300 K": [0.097, 0.95, 8.6, null], "600 K": [0.093, 0.92, 8.5, null], "900 K": [0.089, 0.89, 8.3, null]}, "second": {"300 K": [0.092, 0.91, 8.3, null], "600 K": [0.089, 0.88, 8.1, null], "900 K": [0.086, 0.85, 7.9, null]}, "third": {"300 K": [0.092, 0.9, 8.2, null], "600 K": [0.088, 0.87, 8.0, null], "900 K": [0.085, 0.84, 7.8, null]}}, "fermi_level_above_the_conduction_band_bottom_eV": {"300 K": [-0.03, 0.04, 0.25, null], "600 K": [-0.13, 0.01, 0.24, null], "900 K": [-0.24, -0.05, 0.22, null]}, "conductivity_mass_in_electron_masses": {"300 K": [0.3, 0.31, 0.34, null], "600 K": [0.31, 0.32, 0.34, null], "900 K": [0.33, 0.33, 0.35, null]}, "seebeck_mass_in_electron_masses": {"300 K": [0.29, 0.29, 0.31, null], "600 K": [0.3, 0.3, 0.31, null], "900 K": [0.3, 0.3, 0.31, null]}, "highest_power_factor_over_relaxation_time_1e10_W_per_m_K2_s": {"300 K": 2.2, "600 K": 6.1, "900 K": 11}, "doping_at_that_power_factor_per_cm3": {"300 K": 1e+19, "600 K": 4e+19, "900 K": 7e+19}, "seebeck_coefficient_at_that_power_factor_microvolt_per_K": {"300 K": -131, "600 K": -134, "900 K": -135}, "gap_of_these_bands_eV": 4.52}, "structure": {"cell": {"a": 10.17, "b": 6.314, "c": 7.463, "beta": 132.77}, "sites": [["In", "2a", 0, 0, 0], ["Al", "2a", 0.0872, 0, 0.6678], ["Al", "2a", 0.5007, 0, 0.0077], ["Al", "2a", 0.5767, 0, 0.6676], ["Al", "4b", 0.2497, 0.2528, 0.5039], ["Al", "4b", 0.3372, 0.2498, 0.1753], ["N", "2a", 0.2086, 0, 0.0022], ["N", "2a", 0.277, 0, 0.6696], ["N", "2a", 0.6919, 0, 0.0059], ["N", "2a", 0.7505, 0, 0.6437], ["N", "4b", 0.0273, 0.2674, 0.1858], ["N", "4b", 0.4389, 0.2528, 0.5055]], "relaxed_in": "r²SCAN", "starting_structure": "an ordered model of a disordered alloy, made by putting other elements into a structure from the Materials Project or the Crystallography Open Database and relaxing it with the learned potential PET-OMat"}, "ground_state": {"method": "r²SCAN", "program": "dft", "energy_above_hull_meV_per_atom": 46, "magnetic_order": "none"}, "notes_on_the_results": {"notes": ["The bands are r²SCAN's, corrected by a fit to HSE06's own levels at 57 k-points. Near the edges the fit misses a point that is left out of it by about 2 meV, on average.", "The bands have a gap of 4.52 eV, against a gap of 3.77 eV in r²SCAN with spin–orbit coupling.", "Within 0.3 eV of their bottom, the conduction bands have minima at Γ (one valley).", "A null Seebeck coefficient at one doping is where the Fermi level would lie over 0.5 eV beyond the gap, which wasn't calculated."], "on_the_method": {"known_error": "In our only tests with gaps over 1 eV in r²SCAN, on three oxides and TiCoSb, whose gaps reach 2.2 eV, it fell short of all 14 measured coefficients, typically by a third."}}, "run_times": {"this_property": ["r²SCAN+SOC single point with band energies, 4 runs (16 atoms, 63 k-points): from 12 s (bands at 10 k-points) to 33 s (bands at 105 k-points) on 16 vCPUs, summing to 86 s.", "Gaussian-process model of a hybrid's correction to the bands, 3 runs: 2 to 4 s each on 4 vCPUs (AMD EPYC), summing to 8 s.", "HSE06+SOC single point with band energies, 2 runs (16 atoms, 3×3×3 k-mesh, light settings): 2.6 min (bands at 20 k-points) and 2.9 min (bands at 27 k-points) on 16 vCPUs (AMD EPYC).", "BoltzTraP2, band interpolation and Boltzmann transport (16 atoms, 16 bands, 205 irreducible k-points): 12 s on 4 vCPUs (AMD EPYC).", "BoltzTraP2, band interpolation and search for valleys (16 atoms, 16 bands, 205 irreducible k-points): 6 s on 4 vCPUs (AMD EPYC).", "Together these used 1.9 vCPU-hours."]}}